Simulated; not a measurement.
{"formula": "SnS", "space_group": "Pnma", "property": "relaxed structure and ground state", "method": {"name": "BLYP", "program": "dft", "in_general": "The crystal is relaxed with density functional theory in a plane-wave PAW code, using BLYP, a GGA functional, with spin. DFT starts from a learned potential's guess (PET-MAD or PET-OMat) where that lies near the starting structure, and from the starting structure too where the guess goes far. A few collinear magnetic orders are tried wherever a moment survives, and the relaxation keeps the starting symmetry unless such an order lowers it. All this is at 0 K, for perfectly ordered crystals, without zero-point energy, spin–orbit coupling, a Hubbard U or long-range dispersion forces."}, "caution": "Some of these results are doubtful; see the notes after them.", "values": {"volume_Å3_per_atom": 32.75, "density_g_per_cm3": 3.82, "formation_energy_eV_per_atom": -0.456, "band_gap_eV": 1.65, "least_direct_gap_eV": 1.7, "magnetic_order": "none"}, "structure": {"cell": {"a": 13.112, "b": 4.058, "c": 4.925}, "sites": [["Sn", "4c", 0.1389, 0.25, 0.1691], ["S", "4c", 0.335, 0.25, 0.0237]], "relaxed_in": "BLYP", "starting_structure": "a measured one from the Crystallography Open Database", "before_relaxation": {"space_group": "Pnma", "cell": {"a": 11.2, "b": 3.987, "c": 4.334}, "sites": [["Sn", "4c", 0.1194, 0.25, 0.1198], ["S", "4c", 0.3508, 0.25, 0.0207]]}}, "measured": ["Measured at an unlisted temperature: a = 11.200 Å, b = 3.987 Å and c = 4.334 Å (Zeitschrift für Kristallographie 148, 295, 1978; COD 8104281). The relaxed volume is 35.4% larger. In the measured cell, the relaxed fractional coordinates put every atom within 0.31 Å of its measured place."], "notes_on_the_results": {"notes": ["Relaxed SnS: space group Pnma, 8 atoms in the primitive cell, 32.75 Å³ per atom, 3.82 g/cm³", "Neighbours: Sn has 3 S (1 at 2.67 and 2 at 2.70 Å) [SnS₃ trigonal pyramid]. S has 3 Sn (1 at 2.67 and 2 at 2.70 Å).", "The strongest bonds, judged by their lengths, form layers, and the shortest contact between those is Sn–S at 4.26 Å.", "Formation energy: −0.456 eV per atom, from grey Sn (space group Fd-3m) and orthorhombic S₈ (space group Fddd).", "Magnetism: no moments survive from a start with parallel spins.", "Band gap (BLYP): 1.65 eV, indirect, from Γ to a point near k = (0, 0.43, 0). The least direct gap is 1.70 eV, at Γ. Here k is in the reciprocal axes of the conventional cell."], "on_the_method": {"caveats": ["Its layers, chains or molecules are all but unbound in this functional, so its volume probably depends on where the relaxation stopped."]}}, "run_times": {"this_calculation": ["BLYP single point (8 atoms, 50 k-points, spin-polarised): 11 s on 4 vCPUs (Intel Xeon).", "BLYP relaxation, 3 runs (8 atoms): from 56 s (40 k-points, 13 steps) to 95 s (140 k-points, 10 steps) on 4 vCPUs (AMD EPYC), summing to 3.5 min.", "BLYP single point with band energies, 3 runs (8 atoms, 40 k-points): from 5 s (bands at 6 k-points) to 13 s (bands at 79 k-points) on 4 vCPUs (AMD EPYC), summing to 24 s.", "Together these used 17 vCPU-minutes."]}}